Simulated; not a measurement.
{"formula": "Ag2AuZn3", "space_group": "Fmmm", "property": "relaxed structure and formation energy", "method": {"name": "r²SCAN", "program": "dft", "known_error": "On alloys and other crystals with few anions or none in our tests, it missed measured formation enthalpies by 0.05 eV per atom and volumes by 1.5% on average. Its competing phases and elements may have used any of our builds. Put on one zero, their energies agreed within 0.13 meV per atom in nine of ten, but about one magnetic run in fifty ended in another state."}, "notes": ["A learned potential took the relaxation's first steps, and DFT finished it. No distortion of lower symmetry was looked for, except any that an order of spins or orbitals brings, so the crystal may be unstable against one.", "The values with spin–orbit coupling rest on a further run, with no atom moved. All the others leave it out.", "The hull is built from a list of measured and predicted phases of these elements, in the same method. Most of those were relaxed by a learned potential and then loosely by DFT, which in a few left the potential's cell as it was.", "In our tests the cohesive energies of 22 transition metals missed by 0.4 eV per atom on average, and a compound carries its elements' errors in proportion.", "The states at the Fermi level are averaged over about 0.1 eV.", "A label such as Ag1 counts that element's sites, in the structure's order.", "The formation energy is relative to fcc Ag, fcc Au and hcp Zn.", "Our list of phases has no other structure of this formula, so none was compared."], "values": {"formation_energy_eV_per_atom": -0.081, "energy_above_hull_meV_per_atom": 42, "cohesive_energy_eV_per_atom": 2.34, "band_gap_eV": 0.0, "states_at_fermi_level_per_eV_per_atom": 0.22, "unenhanced_sommerfeld_coefficient_mJ_per_K2_per_mol_of_atoms": 0.51, "density_g_per_cm3": 10.65, "volume_Å3_per_atom": 15.82, "magnetic_order": "none", "formation_energy_with_spin_orbit_eV_per_atom": -0.085, "band_gap_with_spin_orbit_eV": 0.0, "states_at_fermi_level_with_spin_orbit_per_eV_per_atom": 0.21, "dimensions_of_bonding": 3, "is_polar": false, "nearest_neighbours_Å": {"Zn–Zn": 2.53, "Au–Zn": 2.56, "Ag–Ag": 2.73}, "neighbours": {"Ag1": "2 Ag at 2.79 Å, 8 Zn (4 at 2.91 and 4 at 2.93 Å) and 4 Au at 2.92 Å", "Ag2": "2 Ag at 2.73 and 2.85 Å, 10 Zn (4 at 2.88, 2 at 2.91 and 4 at 2.93 Å) and 2 Au at 2.91 Å", "Au": "5 Zn (2 at 2.56, 1 at 2.58 and 2 at 2.79 Å) and 6 Ag (2 at 2.91 and 4 at 2.92 Å)", "Zn1": "2 Zn at 2.56 Å, 3 Au (1 at 2.58 and 2 at 2.79 Å) and 6 Ag at 2.91 Å", "Zn2": "4 Zn (1 at 2.53, 1 at 2.56 and 2 at 2.79 Å), 1 Au at 2.56 Å and 6 Ag (2 at 2.88 and 4 at 2.93 Å)"}, "shortest_distances_of_other_pairs_Å": {"Au–Au": 3.83}, "lowest_mixture_of_other_formulas": [{"formula": "AgAuZn2", "space_group": "Fm-3m", "share_of_atoms": 0.444, "formation_energy_eV_per_atom": -0.158, "structure_is_from": "the Materials Project"}, {"formula": "Ag2Zn", "space_group": "P-62m", "share_of_atoms": 0.333, "formation_energy_eV_per_atom": -0.038, "structure_is_from": "Alexandria"}, {"formula": "AuZn3", "space_group": "Pm-3n", "share_of_atoms": 0.222, "formation_energy_eV_per_atom": -0.18, "structure_is_from": "the Materials Project"}], "energy_above_that_mixture_meV_per_atom": 42}, "structure": {"cell": {"a": 5.585, "b": 8.845, "c": 15.37}, "sites": [["Ag", "8f", 0.25, 0.25, 0.25], ["Ag", "8g", 0.2449, 0, 0], ["Au", "8i", 0, 0, 0.3351], ["Zn", "8i", 0, 0, 0.1672], ["Zn", "16m", 0, 0.2484, 0.0822]], "relaxed_in": "r²SCAN", "before_relaxation": {"source": "a calculated one from the Alexandria database", "space_group": "Fmmm", "cell": {"a": 5.605, "b": 8.867, "c": 15.893}, "sites": [["Ag", "8f", 0.25, 0.25, 0.25], ["Ag", "8g", 0.2459, 0, 0], ["Au", "8i", 0, 0, 0.3362], ["Zn", "8i", 0, 0, 0.1703], ["Zn", "16m", 0, 0.2468, 0.0818]]}}, "notes_on_the_results": {"notes": ["No lower state came from starting with parallel spins."]}, "run_times": {"relaxation_and_ground_state": ["The learned potential PET-MAD, first guess at the structure, which DFT may not use (12 atoms): 19 s on 4 vCPUs (AMD EPYC).", "r²SCAN single point, 4 runs (12 atoms): from 11 s (48 k-points, spin-polarised) to 22 s (189 k-points, spin-polarised, light settings) on 4 vCPUs (AMD EPYC), summing to 66 s.", "r²SCAN single point (12 atoms, 480 k-points): 10 s on 16 vCPUs (AMD EPYC).", "r²SCAN relaxation, 2 runs (12 atoms, 4 steps): 10 s (245 k-points) and 17 s (480 k-points) on 16 vCPUs (AMD EPYC).", "r²SCAN single point with band energies (12 atoms, 240 k-points, bands at 206 k-points): 18 s on 16 vCPUs (AMD EPYC).", "r²SCAN single point with density of states (12 atoms, 96 k-points, 768-point k-mesh for the density of states): 13 s on 16 vCPUs (AMD EPYC).", "r²SCAN+SOC single point with density of states (12 atoms, 96 k-points, 768-point k-mesh for the density of states): 41 s on 16 vCPUs (AMD EPYC).", "Together these used 35 vCPU-minutes."]}}